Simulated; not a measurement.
{"formula": "CuCrTaO6", "space_group": "P4_2nm", "property": "magnetic ground state among collinear orders", "method": {"name": "r²SCAN+U (U = 1 eV on Cr)", "program": "dft", "known_error": "On oxides and halides with a U in our tests, it told rightly whether a magnet has a net moment or is an antiferromagnet in 158 of 184, missed measured ordered moments by 0.3 μB on average, and gave an order to 10 of 11 that really have none. Its competing phases and elements may have used any of our builds. Put on one zero, their energies agreed within 0.13 meV per atom in nine of ten, but about one magnetic run in fifty ended in another state."}, "notes": ["The moments are spins alone, and a site's is that within a sphere whose radius is about 0.4 of its atom's shortest bond.", "A label such as O1 counts that element's sites, in the structure's order.", "The values with spin–orbit coupling rest on a further run, with no atom moved and the spins started along c. All the others leave it out.", "r²SCAN binds monovalent Cu in oxides too weakly against divalent Cu and the metal, by about 0.1 eV for each Cu atom in our test against measurement. So it makes Cu₂O unstable against CuO and Cu, though the real one is stable."], "caution": "Some of these results are doubtful; see the notes after them.", "values": {"magnetic_order": "ferrimagnetic", "kind_of_order_is_decided_in_this_method": true, "net_moment_μB_per_formula_unit": 0.0, "site_moments_μB": {"Cu": 0.99, "Cr": -1.66, "O1": 0.12, "O2": 0.17, "O3": 0.22}, "with_spin_orbit": {"sizes_of_spin_moments_μB": {"Cu": 0.99, "Cr": 1.65, "O": 0.17}}, "without_it_on_the_same_k_points": {"sizes_of_spin_moments_μB": {"Cu": 0.99, "Cr": 1.66, "O": 0.17}}, "list_of_orders": [{"order": "the ground state's order (spins opposed in all of the Cr–Cu pairs at 2.97 Å, all at 3.56 Å and all at 5.98 Å)", "energy_meV_per_magnetic_atom": -148}, {"order": "spins opposed in none of the Cr–Cu pairs at 2.97 Å, all at 3.56 Å and none at 5.98 Å", "energy_meV_per_magnetic_atom": -115}, {"order": "spins opposed in all of the Cr–Cu pairs at 2.97 Å, half at 3.56 Å and all at 5.98 Å", "energy_meV_per_magnetic_atom": -109}, {"order": "spins opposed in all of the Cr–Cu pairs at 2.97 Å, half at 3.56 Å and none at 5.98 Å", "energy_meV_per_magnetic_atom": -108}, {"order": "parallel spins", "energy_meV_per_magnetic_atom": 0}]}, "structure": {"cell": {"a": 4.549, "c": 8.952}, "sites": [["Cu", "2a", 0, 0, 0], ["Cr", "2a", 0, 0, 0.3343], ["Ta", "2a", 0, 0, 0.6635], ["O", "4c", 0.1962, 0.1962, 0.4976], ["O", "4c", 0.1942, 0.1942, 0.1742], ["O", "4c", 0.2092, 0.2092, 0.8299]], "relaxed_in": "r²SCAN+U (U = 1 eV on Cr)", "starting_structure": "a calculated one from the Alexandria database"}, "ground_state": {"method": "r²SCAN+U", "program": "dft", "energy_above_hull_meV_per_atom": 75}, "notes_on_the_results": {"notes": ["By their coarse meshes of k-points, the list's energies can be several meV off.", "Spins are opposed in all of the Cr–Cu pairs at 2.99 Å and in all at 3.54 Å.", "This is the lowest state found from 21 collinear starts. The list's distances and energies, per Cu or Cr atom, are from rougher runs with fewer k-points, on the structure relaxed from parallel spins. With the two compared states relaxed and with the full k-points, this state lies 157 meV per Cu or Cr atom below parallel spins. The list leaves out further states, from −101 up.", "The electrons with a U may settle in several states, and this is the lowest that a search found in this cell.", "The crystal has moments on Cu, which has no U, and in our tests on such compounds so narrow a gap in r²SCAN+U was typically a seventh of HSE06's."]}}